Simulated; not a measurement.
{"formula": "UAsS", "space_group": "P4/nmm", "property": "optical response and colour of a metal", "method": {"name": "r²SCAN", "program": "dft", "known_error": "In our tests on 21 metals, its reflectance near 633 nm missed the measured one by 4 percentage points in the median, but by 19 to 28 in copper, TiN and AuAl₂, and in an earlier test by 38 in VN."}, "notes": ["The spectrum is that of independent particles, without local fields or spin–orbit coupling. The free electrons' damping isn't calculated, but taken as 0.1 eV. The transitions between bands are smeared by 0.1 eV, and their lifetimes, which would smooth peaks and dips, are left out.", "These are the figures of the magnetic order that is given, and can change much with that order. The plasma energy and colour can be far off if the moments are false. Correlation, which makes the electrons of a narrow f band heavier, is left out, so the real plasma energies are probably lower. r²SCAN misplaces the f levels of uranium, so the transitions from or to them are unreliable.", "The lowest plasmon is taken as the first energy at which ε₁ rises through zero with an ε₂ under 2, or under 5 if that zero is sharp. The strongest peak of energy loss can lie far higher. Over 8 eV ε₁ often grazes zero, so the plasmon can be many eV wide, and another zero could have counted. Its energy hasn't been tested against measurement.", "The remaining notes are on the crystal's structure and ground state.", "A partly filled 5f shell has several states in r²SCAN, and a calculation can end in one that is up to 0.1 eV per atom above the lowest, with another gap and another ranking of the magnetic orders. In our tests, r²SCAN's volumes for metals with moments on uranium ran from 4% too small to 7% too large.", "DFT can miss strong correlation in the 5f bands of uranium, so the real states at the Fermi level may be quite different.", "r²SCAN can give a metal moments that are too large, or that the real one lacks, and can choose the wrong order."], "caution": "The crystal's structure or ground state is in some doubt; see the notes after the results.", "structure": {"origin_choice": 2, "cell": {"a": 3.907, "c": 8.424}, "sites": [["U", "2c", 0.25, 0.25, 0.2828], ["As", "2a", 0.75, 0.25, 0], ["S", "2c", 0.25, 0.25, 0.6292]], "relaxed_in": "r²SCAN", "starting_structure": "a measured one from the Crystallography Open Database"}, "values": {"unscreened_plasma_energy_of_free_electrons_eV": 4.13, "least_unscreened_plasma_energy_over_polarisations_eV": 0.76, "polarisation_of_plasmon_and_onset": "across c", "lowest_plasmon_eV": 17.97, "interband_onset_eV": null, "reflectance_percent": {"450 nm": 32, "550 nm": 33, "633 nm": 48, "650 nm": 49}, "permittivity_at_633_nm": {"ε1": 0.08, "ε2": 6.7}, "interband_ε2": {"0.5 eV": 24, "0.75 eV": 33, "1 eV": 27, "1.25 eV": 17, "1.5 eV": 13, "2 eV": 6.4, "3 eV": 8.1, "5 eV": 9.9}, "colour_CIELAB": {"L*": 67, "a*": 11, "b*": 6, "C*": 12}, "sunlight_absorbed_by_an_opaque_piece_percent": 50, "daylight_through_a_10_nm_film_percent": 50, "width_of_hyperbolic_range_eV": 0.26, "absorption_of_a_small_sphere_in_water_um2_per_um3": {"400 to 700 nm": 20, "700 to 1350 nm": 4.9}, "mean_interband_ε2_from_800_to_2500_nm": 23}, "ground_state": {"method": "r²SCAN", "program": "dft", "energy_above_hull_meV_per_atom": 0, "magnetic_order": "ferromagnetic", "kind_of_order_is_decided_in_this_method": false}, "notes_on_the_results": {"notes": ["A reflectance is a flat surface's at normal incidence, and the colour is that of its mirror reflection in daylight. They and ε are means over polarisations. The film is free-standing, and the sunlight is AM1.5G. The sphere is far smaller than the wavelength, and a value for a range is a mean over photon energy.", "The crystal is so anisotropic that the film is calculated from the whole tensor of ε, and not from its mean. The film's value is the daylight that passes through flat grains which are much wider than the wavelength, averaged over all their orientations, for unpolarised light that falls face on. A single crystal 10 nm thick would pass 46 to 54%, depending on its orientation. A film whose grains are far smaller than its thickness would pass 51%, by Bruggeman's effective medium. We haven't tested either model of the grains against a measured film, and grains of a size between them can give a value outside both.", "The free electrons' plasma energy is 4.13 eV (5.0 across c and 0.8 along c). The plasmon is given for light polarised across c, where the crystal conducts best. That polarisation's ε₁ first rises through zero at 2.28 eV, but with an ε₂ of 6.3 that is too damped to count as a plasmon. The lowest zero that is sharp, or has little loss, is the plasmon at 17.97 eV.", "Up to 8 eV, the mean ε₂ of the transitions between bands has local peaks of 36 at 0.7 eV and 10 at 5.1 eV. For light polarised across c, the ε₂ of the transitions between bands is already over 1 at 0.3 eV, the lowest energy that is looked at, so no onset is given. A clear window, in which it stays under 1 just above the plasmon, is looked for only where the plasmon lies under 5 eV.", "At 633 nm, by axis, ε is −5.3 + 7.6i across c and 11 + 4.8i along c. Depending on the polarisation, it reflects 57% across c and 31% along c, a contrast of 26 points.", "Between 0.5 and 5 eV, a small sphere of it in water absorbs with its most prominent peak at 2.16 eV, where its cross-section for each volume is 27 μm² per μm³ and ε is −2.2 + 5.9i for the polarisation that absorbs most. By 5 eV that cross-section has risen further, to 35. The sphere's plasmon needs ε₁ near −3.5 and a small ε₂.", "From 1.55 eV to 1.81 eV the crystal is hyperbolic: ε₁ is negative for one polarisation and positive for another, and in both larger in size than ε₂. The loss matters least at 1.72 eV, where ε is −11 + 9.2i across c and 10 + 5.1i along c. Its lower end is set by the negative ε₁, and just beyond it ε is −15 + 16i across c. Its upper end is set by the negative ε₁, and just beyond it ε is −7.7 + 7.9i across c.", "The remaining notes are on the crystal's structure and ground state.", "Its volume ends 5% larger than in the measured structure from which it began, which is beyond the usual error.", "The ground state's moments on uranium are the spins alone, without the orbital moments that spin–orbit coupling brings. The real moments on uranium, and their order, may be quite different, and in many such metals they vanish.", "The magnetic order is undecided, since the lowest states are too close to rank with confidence."]}, "run_times": {"this_property": ["r²SCAN single point with independent-particle optics (6 atoms, 648 k-points, 61 empty bands, spin-polarised): 39 min on 4 vCPUs (AMD EPYC)."]}}